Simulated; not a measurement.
{"formula": "CaYAgTeSe2", "space_group": "Cmcm", "property": "Bader charges", "method": {"name": "r²SCAN+rVV10, with Bader's analysis of the density", "program": "our DFT code", "known_error": "In our tests on over 100 crystals, our DFT code's and VASP's mean charges of an element differed by 0.01 e in the median, and by about 0.3 e at most, in perchlorates, where our DFT code's match a calculation with all the electrons."}, "notes": ["A Bader charge is not an oxidation state: in a salt it's usually smaller, and in an alloy it also counts how the atoms share the space.", "Our own script averages the atoms' charges, and gives any maximum of the density on a bond between two like atoms of a non-metal or metalloid to those atoms.", "The values leave out spin–orbit coupling.", "The remaining notes are on the crystal's structure and ground state.", "r²SCAN+rVV10 puts Cu's and Ag's filled d levels too high, so such a compound's gap is typically 0.6 to 1.1 eV too narrow, and can close."], "structure": {"cell": {"a": 4.095, "b": 13.902, "c": 11.134}, "sites": [["Ag", "4c", 0, 0.4795, 0.25], ["Ca", "4c", 0, 0.7851, 0.25], ["Y", "4a", 0, 0, 0], ["Te", "4c", 0, 0.1114, 0.25], ["Se", "8f", 0, 0.3634, 0.0665]], "relaxed_in": "r²SCAN+rVV10", "starting_structure": "a calculated one from the Open Quantum Materials Database"}, "values": {"mean_charges_e": {"Ag": -0.02, "Ca": 1.52, "Y": 1.93, "Te": -1.02, "Se": -1.2}, "mean_basin_volumes_Å3": {"Ag": 20.6, "Ca": 14.9, "Y": 15.6, "Te": 38.5, "Se": 34.5}}, "ground_state": {"method": "r²SCAN+rVV10", "program": "our DFT code", "energy_above_hull_meV_per_atom": 98, "magnetic_order": "none"}, "run_times": {"this_property": ["Our DFT code, r²SCAN+rVV10 single point with Bader charges (12 atoms, 144 k-points): 35 s on 4 vCPUs (AMD EPYC)."]}}